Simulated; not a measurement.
{"formula": "AgZnFeF6", "space_group": "P-31c", "property": "electric field gradients and quadrupole couplings", "method": {"name": "r²SCAN+U (U = 2.5 eV on Fe)", "program": "dft", "known_error": "In our tests on 74 crystals, none a known magnet or with a U, 83 quadrupole couplings lay typically 10% from the measured ones, but small ones can be far off, and in four salts with nearly degenerate d orbitals Fe's Mössbauer splittings were mostly 1.6 to 3 times too large."}, "notes": ["The gradients are for atoms at rest. Vzz is the tensor's principal value of largest size. A coupling is the size of eQVzz/h, for the isotope's tabulated quadrupole moment Q (Stone, IAEA, INDC(NDS)-0833, 2021).", "The gradients are those of the magnetic state, whose order, uneven filling of the orbitals or slight distortion can give a site a gradient or an asymmetry that the structure's symmetry forbids. Where it makes a site's atoms differ, the largest is given. An NQR line leaves out the hyperfine field of that order, which would split it.", "The remaining notes are on the crystal's structure and ground state.", "In our tests on five chlorides and bromides, the gap in r²SCAN with a U was up to 1.5 eV too narrow. We have tested no fluoride, whose gap may be several eV too narrow.", "r²SCAN+U can choose the wrong magnetic order, or give one to a crystal that really has none."], "structure": {"cell": {"a": 5.319, "c": 10.102}, "sites": [["Ag", "2b", 0, 0, 0], ["Zn", "2c", "1/3", "2/3", 0.25], ["Fe", "2d", "2/3", "1/3", 0.25], ["F", "12i", 0.0119, 0.3786, 0.6441]], "relaxed_in": "r²SCAN+U (U = 2.5 eV on Fe)", "starting_structure": "a calculated one from the Alexandria database"}, "values": {"sites": {"Ag": {"Vzz_1e21_V_per_m2": -0.35, "asymmetry": 0.09}, "Zn": {"Vzz_1e21_V_per_m2": 1.64, "asymmetry": 0.0, "Vzz_axis": "along c", "isotope": "67Zn", "quadrupole_coupling_size_MHz": 4.85, "highest_NQR_line_MHz": 1.45}, "Fe": {"Vzz_1e21_V_per_m2": 1.67, "asymmetry": 0.0}, "F": {"Vzz_1e21_V_per_m2": -6.55, "asymmetry": 0.49}}}, "ground_state": {"method": "r²SCAN+U", "program": "dft", "energy_above_hull_meV_per_atom": 31, "magnetic_order": "antiferromagnetic"}, "run_times": {"this_property": ["r²SCAN+U single point with electric field gradients (36 atoms, 96 k-points, spin-polarised): 51 s on 16 vCPUs (AMD EPYC)."]}}